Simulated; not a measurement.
{"formula": "CeTe2S", "space_group": "Cmcm", "property": "Bader charges", "method": {"name": "r²SCAN+rVV10, with Bader's analysis of the density", "program": "our DFT code", "known_error": "In our tests on over 100 crystals, our DFT code's and VASP's mean charges of an element differed by 0.01 e in the median, and by about 0.3 e at most, in perchlorates, where our DFT code's match a calculation with all the electrons."}, "notes": ["A Bader charge is not an oxidation state: in a salt it's usually smaller, and in an alloy it also counts how the atoms share the space.", "Our own script averages the atoms' charges, and gives any maximum of the density on a bond between two like atoms of a non-metal or metalloid to those atoms.", "Electrons between the atoms, as in an electride, count as an atom's unless the density has a maximum there.", "The values leave out spin–orbit coupling.", "The remaining notes are on the crystal's structure and ground state.", "r²SCAN leaves the 4f electron of trivalent Ce at the Fermi level, which can make an insulator a metal. A partly filled 4f shell has several states in r²SCAN, and a calculation can end in one that is up to 0.1 eV per atom above the lowest.", "r²SCAN+rVV10 can give a metal moments that are too large, or that the real one lacks, and can choose the wrong order."], "caution": "The crystal's structure or ground state is in some doubt; see the notes after the results.", "structure": {"cell": {"a": 4.247, "b": 24.972, "c": 4.245}, "sites": [["Ce", "4c", 0, 0.1823, 0.25], ["Te", "4c", 0, 0.5754, 0.25], ["Te", "4c", 0, 0.9246, 0.25], ["S", "4c", 0, 0.2953, 0.25]], "relaxed_in": "r²SCAN+rVV10", "starting_structure": "a calculated one from the Alexandria database"}, "values": {"mean_charges_e": {"Ce": 1.79, "Te": -0.25, "S": -1.3}, "mean_basin_volumes_Å3": {"Ce": 20.8, "Te": 31.7, "S": 28.4}}, "ground_state": {"method": "r²SCAN+rVV10", "program": "our DFT code", "energy_above_hull_meV_per_atom": 0, "magnetic_order": "antiferromagnetic", "kind_of_order_is_decided_in_this_method": false}, "notes_on_the_results": {"notes": ["The remaining notes are on the crystal's structure and ground state.", "The magnetic order is undecided, since the states that were compared may fill their orbitals differently."]}, "run_times": {"this_property": ["Our DFT code, r²SCAN+rVV10 single point with Bader charges (16 atoms, 216 k-points, spin-polarised): 31 min on 16 vCPUs (AMD EPYC)."]}}